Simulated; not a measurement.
{"material": "amorphous Al₀.₈Sc₀.₂O₀.₉₁N₀.₃₉ on GaN", "family": "amorphous insulators on GaN and silicon carbide", "design": {"channel": "GaN", "host": "Al", "guest": "Sc", "share": 0.2, "nitrogen": 0.3}, "what": "one periodic stack of amorphous Al₀.₈Sc₀.₂O₀.₉₁N₀.₃₉ and GaN(0001), with two interfaces", "formula": "Al48Ga120Sc12H18N146O60", "method": "Quenched from the melt with the learned potential PET-MAD, and partly relaxed in r²SCAN with the channel's inner planes held. The barriers use this stack's line-up, HSE06 edges for the channel, and dielectric-dependent PBE0 edges for the vibrating glass. The channel is two mirrored halves, whose backs are capped with hydrogen and face each other across a gap.", "check_against_measurements": {"summary": "Barriers for holes were compared with 18 photoemission values from three groups, mostly of simple oxides on GaN. A change of insulator within one group's values was 0.63 eV off, against 1.03 eV for predicting no change, but among the metal oxides alone it was hardly better than predicting no change. Barriers for electrons failed the same check (1.6 eV off, no better than no change), and oxynitrides, the interface's own dipole and the other properties are unchecked.", "properties": {"barrier for holes": {"bar": "missed, with an error in a change of 0.63 eV, where 0.5 was allowed and predicting no change gives 1.03", "least_change_taken_as_resolved": "0.65 eV"}}, "failed": {"barrier for electrons": "an error in a change of 1.63 eV, against a bar of 0.50 and 1.60 for predicting no change"}}, "known_limit": "Against 12 measured cases on GaN and SiC, ten of this method's conduction edges were within about 0.8 eV, as often high as low. MgO's was about 3 eV too low, and that of an oxide of Al and Ti 1.5 eV too high. So a change in the barrier for electrons between insulators was no better than predicting none.", "caveats": ["By our own rule, a cell is partly crystallised if its cations' strongest Bragg peak is over half a perfect crystal's. Glassy ones have 0.15 to 0.4 of it, and some lie between.", "The hybrid's gaps of these glasses can miss those of real films by about 2 eV either way. Silica's is 9.9 eV against a measured 8.9 (Afanas'ev and Stesmans, 2000), and MgO's barriers on GaN are 2.3 eV for holes and 0.1 for electrons, against a measured 1.2 and 2.8 (Supardan and colleagues, 2019)."], "against_photoemission": "This very pair wasn't compared. In the check's Al₂O₃ on GaN, the insulator's conduction edge over the channel's valence edge is 0.13 eV above the median of 3 series of measurements (whose values span 0.8 eV), and the barrier for holes is within 0.1 eV of the median of 2 series of measurements (whose values span 0.8 eV). Nitrogen moves the valence edge, and this design may miss by another amount.", "quench_ps": 13.8, "partly_crystallised": false, "strongest_bragg_peak_of_the_cations": 0.254, "barriers_ev": {"electrons": 1.36, "holes": 0.725}, "r2scan_gap_at_one_k_point_ev": 1.927, "largest_force_left_ev_angstrom": 0.073, "structure_from_learned_potential": {"lattice_angstrom": [[9.567, 5.524, 0.0], [-9.567, 5.524, 0.0], [0.0, 0.0, 46.737]], "sites_fractional": [["Ga", 0.9882, 0.4906, 0.5998], ["Ga", 0.1654, 0.8362, 0.6013], ["Ga", 0.9901, 0.9948, 0.6011], ["Ga", 0.1548, 0.3304, 0.6039], ["Ga", 0.3248, 0.6642, 0.5984], ["Ga", 0.3249, 0.1708, 0.6001], ["Ga", 0.4993, 0.4968, 0.5996], ["Ga", 0.6548, 0.8265, 0.6], ["Ga", 0.4909, 0.9969, 0.5971], ["Ga", 0.6583, 0.3281, 0.5996], ["Ga", 0.8366, 0.6591, 0.6042], ["Ga", 0.82, 0.1611, 0.6007], ["N", 0.1557, 0.6637, 0.5874], ["N", 0.3238, 0.0009, 0.5857], ["N", 0.1541, 0.1647, 0.5875], ["N", 0.3278, 0.4954, 0.5881], ["N", 0.4915, 0.8283, 0.5847], ["N", 0.494, 0.3313, 0.5853], ["N", 0.6703, 0.6651, 0.5883], ["N", 0.8239, 0.9948, 0.5871], ["N", 0.6593, 0.1633, 0.5849], ["N", 0.826, 0.4962, 0.5863], ["N", 0.9948, 0.8292, 0.5887], ["N", 0.9913, 0.3264, 0.5865], ["Ga", 0.1647, 0.6666, 0.5449], ["Ga", 0.3316, 0.0003, 0.5444], ["Ga", 0.1648, 0.1668, 0.5455], ["Ga", 0.3322, 0.4984, 0.5454], ["Ga", 0.4996, 0.8328, 0.5438], ["Ga", 0.4995, 0.3328, 0.5443], ["Ga", 0.6683, 0.6666, 0.5456], ["Ga", 0.8324, 0.9999, 0.5452], ["Ga", 0.6668, 0.1669, 0.544], ["Ga", 0.8323, 0.5, 0.5448], ["Ga", 0.999, 0.8324, 0.5457], ["Ga", 0.9994, 0.332, 0.5451], ["N", 0.0, 0.5, 0.5311], ["N", 0.1667, 0.8333, 0.5311], ["N", 0.0, 0.0, 0.5311], ["N", 0.1667, 0.3333, 0.5311], ["N", 0.3333, 0.6667, 0.5311], ["N", 0.3333, 0.1667, 0.5311], ["N", 0.5, 0.5, 0.5311], ["N", 0.6667, 0.8333, 0.5311], ["N", 0.5, 0.0, 0.5311], ["N", 0.6667, 0.3333, 0.5311], ["N", 0.8333, 0.6667, 0.5311], ["N", 0.8333, 0.1667, 0.5311], ["Ga", 0.0, 0.5, 0.4892], ["Ga", 0.1667, 0.8333, 0.4892], ["Ga", 0.0, 0.0, 0.4892], ["Ga", 0.1667, 0.3333, 0.4892], ["Ga", 0.3333, 0.6667, 0.4892], ["Ga", 0.3333, 0.1667, 0.4892], ["Ga", 0.5, 0.5, 0.4892], ["Ga", 0.6667, 0.8333, 0.4892], ["Ga", 0.5, 0.0, 0.4892], ["Ga", 0.6667, 0.3333, 0.4892], ["Ga", 0.8333, 0.6667, 0.4892], ["Ga", 0.8333, 0.1667, 0.4892], ["N", 0.1667, 0.6667, 0.4755], ["N", 0.3333, 1.0, 0.4755], ["N", 0.1667, 0.1667, 0.4755], ["N", 0.3333, 0.5, 0.4755], ["N", 0.5, 0.8333, 0.4755], ["N", 0.5, 0.3333, 0.4755], ["N", 0.6667, 0.6667, 0.4755], ["N", 0.8333, 1.0, 0.4755], ["N", 0.6667, 0.1667, 0.4755], ["N", 0.8333, 0.5, 0.4755], ["N", 0.0, 0.8333, 0.4755], ["N", 1.0, 0.3333, 0.4755], ["Ga", 0.1667, 0.6667, 0.4336], ["Ga", 0.3333, 1.0, 0.4336], ["Ga", 0.1667, 0.1667, 0.4336], ["Ga", 0.3333, 0.5, 0.4336], ["Ga", 0.5, 0.8333, 0.4336], ["Ga", 0.5, 0.3333, 0.4336], ["Ga", 0.6667, 0.6667, 0.4336], ["Ga", 0.8333, 1.0, 0.4336], ["Ga", 0.6667, 0.1667, 0.4336], ["Ga", 0.8333, 0.5, 0.4336], ["Ga", 0.0, 0.8333, 0.4336], ["Ga", 1.0, 0.3333, 0.4336], ["N", 0.0, 0.5, 0.4199], ["N", 0.1667, 0.8333, 0.4199], ["N", 0.0, 0.0, 0.4199], ["N", 0.1667, 0.3333, 0.4199], ["N", 0.3333, 0.6667, 0.4199], ["N", 0.3333, 0.1667, 0.4199], ["N", 0.5, 0.5, 0.4199], ["N", 0.6667, 0.8333, 0.4199], ["N", 0.5, 0.0, 0.4199], ["N", 0.6667, 0.3333, 0.4199], ["N", 0.8333, 0.6667, 0.4199], ["N", 0.8333, 0.1667, 0.4199], ["Ga", 0.0, 0.5, 0.3781], ["Ga", 0.1667, 0.8333, 0.3781], ["Ga", 0.0, 0.0, 0.3781], ["Ga", 0.1667, 0.3333, 0.3781], ["Ga", 0.3333, 0.6667, 0.3781], ["Ga", 0.3333, 0.1667, 0.3781], ["Ga", 0.5, 0.5, 0.3781], ["Ga", 0.6667, 0.8333, 0.3781], ["Ga", 0.5, 0.0, 0.3781], ["Ga", 0.6667, 0.3333, 0.3781], ["Ga", 0.8333, 0.6667, 0.3781], ["Ga", 0.8333, 0.1667, 0.3781], ["N", 0.1667, 0.6667, 0.3644], ["N", 0.3333, 1.0, 0.3644], ["N", 0.1667, 0.1667, 0.3644], ["N", 0.3333, 0.5, 0.3644], ["N", 0.5, 0.8333, 0.3644], ["N", 0.5, 0.3333, 0.3644], ["N", 0.6667, 0.6667, 0.3644], ["N", 0.8333, 1.0, 0.3644], ["N", 0.6667, 0.1667, 0.3644], ["N", 0.8333, 0.5, 0.3644], ["N", 0.0, 0.8333, 0.3644], ["N", 1.0, 0.3333, 0.3644], ["H", 0.3333, 1.0, 0.3425], ["H", 0.1667, 0.1667, 0.3425], ["H", 0.3333, 0.5, 0.3425], ["H", 0.5, 0.8333, 0.3425], ["H", 0.6667, 0.6667, 0.3425], ["H", 0.6667, 0.1667, 0.3425], ["H", 0.8333, 0.5, 0.3425], ["H", 0.0, 0.8333, 0.3425], ["H", 1.0, 0.3333, 0.3425], ["Ga", 0.007, 0.5018, 0.001], ["Ga", 0.1725, 0.832, 0.0002], ["Ga", 0.0151, 0.008, 0.0], ["Ga", 0.1747, 0.3369, 0.0021], ["Ga", 0.3374, 0.6654, 0.001], ["Ga", 0.3448, 0.1684, 0.9988], ["Ga", 0.5125, 0.5032, 0.0025], ["Ga", 0.6763, 0.8416, 0.0002], ["Ga", 0.5084, 0.0061, 0.9997], ["Ga", 0.6788, 0.339, 0.997], ["Ga", 0.8447, 0.6758, 0.9975], ["Ga", 0.8427, 0.1726, 0.0036], ["N", 0.1721, 0.6675, 0.0146], ["N", 0.3382, 0.9985, 0.0136], ["N", 0.1782, 0.1713, 0.0138], ["N", 0.3438, 0.504, 0.0145], ["N", 0.5063, 0.8359, 0.0128], ["N", 0.5108, 0.334, 0.014], ["N", 0.6784, 0.6759, 0.0133], ["N", 0.8451, 0.0044, 0.0141], ["N", 0.6724, 0.1716, 0.0142], ["N", 0.8406, 0.507, 0.0125], ["N", 0.0091, 0.8379, 0.0132], ["N", 0.0093, 0.3375, 0.0155], ["Ga", 0.167, 0.6668, 0.056], ["Ga", 0.3338, 0.9998, 0.0553], ["Ga", 0.1683, 0.1669, 0.0556], ["Ga", 0.3348, 0.5008, 0.0561], ["Ga", 0.5009, 0.834, 0.0553], ["Ga", 0.5015, 0.3324, 0.0553], ["Ga", 0.669, 0.6684, 0.0554], ["Ga", 0.8351, 0.0002, 0.0559], ["Ga", 0.6664, 0.1679, 0.0556], ["Ga", 0.8332, 0.5005, 0.0547], ["Ga", 0.0007, 0.8333, 0.0552], ["Ga", 0.0014, 0.3343, 0.0566], ["N", 0.0, 0.5, 0.0693], ["N", 0.1667, 0.8333, 0.0693], ["N", 0.0, 0.0, 0.0693], ["N", 0.1667, 0.3333, 0.0693], ["N", 0.3333, 0.6667, 0.0693], ["N", 0.3333, 0.1667, 0.0693], ["N", 0.5, 0.5, 0.0693], ["N", 0.6667, 0.8333, 0.0693], ["N", 0.5, 0.0, 0.0693], ["N", 0.6667, 0.3333, 0.0693], ["N", 0.8333, 0.6667, 0.0693], ["N", 0.8333, 0.1667, 0.0693], ["Ga", 0.0, 0.5, 0.1111], ["Ga", 0.1667, 0.8333, 0.1111], ["Ga", 0.0, 0.0, 0.1111], ["Ga", 0.1667, 0.3333, 0.1111], ["Ga", 0.3333, 0.6667, 0.1111], ["Ga", 0.3333, 0.1667, 0.1111], ["Ga", 0.5, 0.5, 0.1111], ["Ga", 0.6667, 0.8333, 0.1111], ["Ga", 0.5, 0.0, 0.1111], ["Ga", 0.6667, 0.3333, 0.1111], ["Ga", 0.8333, 0.6667, 0.1111], ["Ga", 0.8333, 0.1667, 0.1111], ["N", 0.1667, 0.6667, 0.1248], ["N", 0.3333, 1.0, 0.1248], ["N", 0.1667, 0.1667, 0.1248], ["N", 0.3333, 0.5, 0.1248], ["N", 0.5, 0.8333, 0.1248], ["N", 0.5, 0.3333, 0.1248], ["N", 0.6667, 0.6667, 0.1248], ["N", 0.8333, 1.0, 0.1248], ["N", 0.6667, 0.1667, 0.1248], ["N", 0.8333, 0.5, 0.1248], ["N", 0.0, 0.8333, 0.1248], ["N", 1.0, 0.3333, 0.1248], ["Ga", 0.1667, 0.6667, 0.1667], ["Ga", 0.3333, 1.0, 0.1667], ["Ga", 0.1667, 0.1667, 0.1667], ["Ga", 0.3333, 0.5, 0.1667], ["Ga", 0.5, 0.8333, 0.1667], ["Ga", 0.5, 0.3333, 0.1667], ["Ga", 0.6667, 0.6667, 0.1667], ["Ga", 0.8333, 1.0, 0.1667], ["Ga", 0.6667, 0.1667, 0.1667], ["Ga", 0.8333, 0.5, 0.1667], ["Ga", 0.0, 0.8333, 0.1667], ["Ga", 1.0, 0.3333, 0.1667], ["N", 0.0, 0.5, 0.1804], ["N", 0.1667, 0.8333, 0.1804], ["N", 0.0, 0.0, 0.1804], ["N", 0.1667, 0.3333, 0.1804], ["N", 0.3333, 0.6667, 0.1804], ["N", 0.3333, 0.1667, 0.1804], ["N", 0.5, 0.5, 0.1804], ["N", 0.6667, 0.8333, 0.1804], ["N", 0.5, 0.0, 0.1804], ["N", 0.6667, 0.3333, 0.1804], ["N", 0.8333, 0.6667, 0.1804], ["N", 0.8333, 0.1667, 0.1804], ["Ga", 0.0, 0.5, 0.2223], ["Ga", 0.1667, 0.8333, 0.2223], ["Ga", 0.0, 0.0, 0.2223], ["Ga", 0.1667, 0.3333, 0.2223], ["Ga", 0.3333, 0.6667, 0.2223], ["Ga", 0.3333, 0.1667, 0.2223], ["Ga", 0.5, 0.5, 0.2223], ["Ga", 0.6667, 0.8333, 0.2223], ["Ga", 0.5, 0.0, 0.2223], ["Ga", 0.6667, 0.3333, 0.2223], ["Ga", 0.8333, 0.6667, 0.2223], ["Ga", 0.8333, 0.1667, 0.2223], ["N", 0.1667, 0.6667, 0.236], ["N", 0.3333, 1.0, 0.236], ["N", 0.1667, 0.1667, 0.236], ["N", 0.3333, 0.5, 0.236], ["N", 0.5, 0.8333, 0.236], ["N", 0.5, 0.3333, 0.236], ["N", 0.6667, 0.6667, 0.236], ["N", 0.8333, 1.0, 0.236], ["N", 0.6667, 0.1667, 0.236], ["N", 0.8333, 0.5, 0.236], ["N", 0.0, 0.8333, 0.236], ["N", 1.0, 0.3333, 0.236], ["H", 0.3333, 1.0, 0.2578], ["H", 0.1667, 0.1667, 0.2578], ["H", 0.3333, 0.5, 0.2578], ["H", 0.5, 0.8333, 0.2578], ["H", 0.6667, 0.6667, 0.2578], ["H", 0.6667, 0.1667, 0.2578], ["H", 0.8333, 0.5, 0.2578], ["H", 0.0, 0.8333, 0.2578], ["H", 1.0, 0.3333, 0.2578], ["N", 0.4809, 0.4653, 0.7313], ["Al", 0.5063, 0.3373, 0.6586], ["O", 0.7483, 0.3816, 0.8123], ["Al", 0.6917, 0.0366, 0.9459], ["O", 0.3961, 0.5972, 0.677], ["N", 0.6141, 0.5134, 0.9078], ["Al", 0.8455, 0.054, 0.8918], ["Al", 0.2192, 0.2388, 0.6635], ["O", 0.3728, 0.3426, 0.6849], ["O", 0.1333, 0.6272, 0.6804], ["O", 0.5197, 0.1827, 0.9044], ["O", 0.7811, 0.3914, 0.8803], ["N", 0.0559, 0.8958, 0.7496], ["Sc", 0.2748, 0.9019, 0.8832], ["N", 0.9531, 0.9358, 0.819], ["N", 0.4739, 0.9931, 0.6371], ["N", 0.7934, 0.1439, 0.6425], ["O", 0.2169, 0.6175, 0.8158], ["O", 0.3145, 0.5859, 0.7362], ["Al", 0.8012, 0.4482, 0.6611], ["Sc", 0.9977, 0.4908, 0.8808], ["Sc", 0.3584, 0.3661, 0.9413], ["O", 0.1386, 0.2739, 0.7584], ["N", 0.7617, 0.1437, 0.9122], ["Al", 0.9497, 0.305, 0.6569], ["O", 0.9428, 0.3378, 0.7467], ["O", 0.6188, 0.7715, 0.8253], ["O", 0.9806, 0.5652, 0.8377], ["O", 0.1407, 0.8571, 0.8478], ["N", 0.1369, 0.3396, 0.6455], ["Al", 0.8696, 0.3267, 0.9416], ["O", 0.9969, 0.8012, 0.6908], ["Al", 0.7948, 0.983, 0.6531], ["Al", 0.4881, 0.0593, 0.8345], ["N", 0.0094, 0.1088, 0.8715], ["N", 0.4636, 0.125, 0.6836], ["Al", 0.1534, 0.703, 0.8375], ["O", 0.3105, 0.6623, 0.961], ["O", 0.6665, 0.1607, 0.8479], ["N", 0.2636, 0.2105, 0.9101], ["O", 0.9213, 0.0327, 0.7636], ["O", 0.9346, 0.6144, 0.9068], ["N", 0.6489, 0.3178, 0.6398], ["Al", 0.0094, 0.1213, 0.8317], ["O", 0.0277, 0.9996, 0.9591], ["O", 0.5223, 0.1211, 0.7988], ["Sc", 0.5691, 0.0067, 0.7666], ["Al", 0.4682, 0.7093, 0.7532], ["Al", 0.1721, 0.486, 0.943], ["Sc", 0.3435, 0.3741, 0.7666], ["Al", 0.189, 0.0617, 0.9354], ["N", 0.8394, 0.9788, 0.691], ["Sc", 0.9761, 0.8958, 0.878], ["O", 0.8859, 0.6325, 0.6449], ["N", 0.3274, 0.1863, 0.6403], ["Al", 0.1479, 0.9805, 0.821], ["O", 0.2899, 0.4352, 0.8103], ["Al", 0.6794, 0.2085, 0.8859], ["O", 0.4698, 0.6794, 0.8723], ["Al", 0.22, 0.5371, 0.6638], ["Al", 0.6641, 0.5743, 0.7662], ["O", 0.3682, 0.8202, 0.9112], ["Sc", 0.1047, 0.513, 0.7241], ["Al", 0.2495, 0.9798, 0.7581], ["N", 0.6255, 0.8209, 0.6409], ["N", 0.6945, 0.3458, 0.9544], ["Al", 0.055, 0.7199, 0.6644], ["Sc", 0.4785, 0.2755, 0.7179], ["N", 0.3106, 0.5044, 0.9125], ["Al", 0.4706, 0.8391, 0.6522], ["Sc", 0.1749, 0.3063, 0.8859], ["O", 0.1777, 0.8675, 0.6434], ["O", 0.1951, 0.3593, 0.9628], ["O", 0.3055, 0.1637, 0.7469], ["O", 0.9474, 0.9707, 0.6409], ["Al", 0.6233, 0.1501, 0.6532], ["O", 0.7728, 0.6706, 0.736], ["Al", 0.3501, 0.4795, 0.7069], ["Al", 0.8341, 0.5674, 0.8232], ["Sc", 0.423, 0.6613, 0.8094], ["N", 0.8504, 0.6978, 0.9556], ["O", 0.3815, 0.0953, 0.8582], ["Al", 0.5186, 0.1782, 0.9439], ["Al", 0.3993, 0.2288, 0.8844], ["O", 0.6509, 0.396, 0.7586], ["Al", 0.6845, 0.5179, 0.9438], ["O", 0.0146, 0.4786, 0.962], ["O", 0.4403, 0.8865, 0.845], ["Al", 0.9289, 0.8834, 0.7785], ["N", 0.6659, 0.4298, 0.6917], ["Al", 0.3469, 0.3269, 0.8277], ["O", 0.7545, 0.1371, 0.7845], ["Al", 0.0222, 0.7435, 0.934], ["Al", 0.4862, 0.0159, 0.7096], ["Al", 0.945, 0.2085, 0.7715], ["O", 0.4444, 0.8023, 0.7816], ["O", 0.196, 0.6819, 0.8743], ["O", 0.1926, 0.1608, 0.8249], ["N", 0.9772, 0.2603, 0.813], ["Al", 0.8543, 0.8677, 0.9458], ["O", 0.1171, 0.4201, 0.8604], ["Sc", 0.7927, 0.3606, 0.7265], ["Al", 0.555, 0.6481, 0.6584], ["O", 0.7248, 0.9591, 0.8667], ["Al", 0.5709, 0.8424, 0.8542], ["O", 0.1288, 0.102, 0.6894], ["O", 0.6452, 0.6994, 0.6911], ["O", 0.5367, 0.4984, 0.9637], ["O", 0.8618, 0.3477, 0.6855], ["Al", 0.3274, 0.66, 0.8933], ["N", 0.8027, 0.6654, 0.855], ["O", 0.1767, 0.8095, 0.9592], ["O", 0.1671, 0.4143, 0.6974], ["N", 0.3534, 0.1667, 0.9586], ["O", 0.9625, 0.5796, 0.7294], ["O", 0.5306, 0.9015, 0.689], ["O", 0.7145, 0.8916, 0.9597], ["Al", 0.3401, 0.0332, 0.6527], ["O", 0.3717, 0.9461, 0.7399], ["O", 0.2401, 0.9533, 0.7951], ["O", 0.0247, 0.3949, 0.9162], ["N", 0.3927, 0.3731, 0.8644], ["N", 0.5124, 0.0047, 0.9578], ["Al", 0.7904, 0.2373, 0.8167], ["O", 0.5333, 0.501, 0.6397], ["O", 0.6084, 0.8599, 0.7391], ["O", 0.8336, 0.18, 0.9645], ["Al", 0.478, 0.5297, 0.8879], ["Al", 0.9566, 0.7355, 0.7277], ["O", 0.6215, 0.1519, 0.7317], ["O", 0.5158, 0.6064, 0.7765], ["Al", 0.5915, 0.3015, 0.791], ["Al", 0.7682, 0.5494, 0.886], ["O", 0.3188, 0.6843, 0.6378], ["Al", 0.777, 0.7663, 0.8262], ["Sc", 0.0892, 0.1006, 0.7344], ["O", 0.4616, 0.3416, 0.8002], ["Al", 0.3481, 0.8314, 0.9479], ["Al", 0.1317, 0.4321, 0.823], ["O", 0.9563, 0.4498, 0.6384], ["N", 0.1239, 0.9045, 0.9103], ["Al", 0.9778, 0.9472, 0.6785], ["Al", 0.6481, 0.5647, 0.7098], ["O", 0.8573, 0.912, 0.9101], ["Al", 0.6686, 0.8666, 0.7045], ["N", 0.7995, 0.6753, 0.7943]]}, "structure_after_r2scan": {"lattice_angstrom": [[9.567, 5.524, 0.0], [-9.567, 5.524, 0.0], [0.0, 0.0, 46.737]], "sites_fractional": [["Ga", 0.9872, 0.4895, 0.5998], ["Ga", 0.1647, 0.8355, 0.6013], ["Ga", 0.9892, 0.9938, 0.6012], ["Ga", 0.1541, 0.3299, 0.6038], ["Ga", 0.3242, 0.6637, 0.5983], ["Ga", 0.3244, 0.1703, 0.6001], ["Ga", 0.4992, 0.4962, 0.5996], ["Ga", 0.6539, 0.8256, 0.6], ["Ga", 0.4904, 0.9966, 0.5972], ["Ga", 0.6579, 0.3275, 0.5997], ["Ga", 0.8363, 0.6586, 0.604], ["Ga", 0.8197, 0.1605, 0.6008], ["N", 0.1549, 0.663, 0.5874], ["N", 0.3232, 0.0004, 0.5857], ["N", 0.1533, 0.1636, 0.5875], ["N", 0.328, 0.4953, 0.5881], ["N", 0.4909, 0.8279, 0.5847], ["N", 0.4936, 0.3309, 0.5854], ["N", 0.6697, 0.6645, 0.5882], ["N", 0.8234, 0.9941, 0.5871], ["N", 0.6591, 0.1629, 0.585], ["N", 0.8255, 0.4956, 0.5863], ["N", 0.9946, 0.8289, 0.5886], ["N", 0.9907, 0.3258, 0.5864], ["Ga", 0.1646, 0.6665, 0.545], ["Ga", 0.3316, 0.0003, 0.5445], ["Ga", 0.1646, 0.1667, 0.5456], ["Ga", 0.3322, 0.4984, 0.5455], ["Ga", 0.4995, 0.8329, 0.5439], ["Ga", 0.4995, 0.3328, 0.5444], ["Ga", 0.6683, 0.6666, 0.5456], ["Ga", 0.8323, 0.9999, 0.5453], ["Ga", 0.6668, 0.1669, 0.5442], ["Ga", 0.8322, 0.4999, 0.5449], ["Ga", 0.9989, 0.8324, 0.5457], ["Ga", 0.9992, 0.3319, 0.5451], ["N", 0.0, 0.5, 0.5311], ["N", 0.1667, 0.8333, 0.5311], ["N", 0.0, 0.0, 0.5311], ["N", 0.1667, 0.3333, 0.5311], ["N", 0.3333, 0.6667, 0.5311], ["N", 0.3333, 0.1667, 0.5311], ["N", 0.5, 0.5, 0.5311], ["N", 0.6667, 0.8333, 0.5311], ["N", 0.5, 0.0, 0.5311], ["N", 0.6667, 0.3333, 0.5311], ["N", 0.8333, 0.6667, 0.5311], ["N", 0.8333, 0.1667, 0.5311], ["Ga", 0.0, 0.5, 0.4892], ["Ga", 0.1667, 0.8333, 0.4892], ["Ga", 0.0, 0.0, 0.4892], ["Ga", 0.1667, 0.3333, 0.4892], ["Ga", 0.3333, 0.6667, 0.4892], ["Ga", 0.3333, 0.1667, 0.4892], ["Ga", 0.5, 0.5, 0.4892], ["Ga", 0.6667, 0.8333, 0.4892], ["Ga", 0.5, 0.0, 0.4892], ["Ga", 0.6667, 0.3333, 0.4892], ["Ga", 0.8333, 0.6667, 0.4892], ["Ga", 0.8333, 0.1667, 0.4892], ["N", 0.1667, 0.6667, 0.4755], ["N", 0.3333, 1.0, 0.4755], ["N", 0.1667, 0.1667, 0.4755], ["N", 0.3333, 0.5, 0.4755], ["N", 0.5, 0.8333, 0.4755], ["N", 0.5, 0.3333, 0.4755], ["N", 0.6667, 0.6667, 0.4755], ["N", 0.8333, 1.0, 0.4755], ["N", 0.6667, 0.1667, 0.4755], ["N", 0.8333, 0.5, 0.4755], ["N", 0.0, 0.8333, 0.4755], ["N", 1.0, 0.3333, 0.4755], ["Ga", 0.1667, 0.6667, 0.4336], ["Ga", 0.3333, 1.0, 0.4336], ["Ga", 0.1667, 0.1667, 0.4336], ["Ga", 0.3333, 0.5, 0.4336], ["Ga", 0.5, 0.8333, 0.4336], ["Ga", 0.5, 0.3333, 0.4336], ["Ga", 0.6667, 0.6667, 0.4336], ["Ga", 0.8333, 1.0, 0.4336], ["Ga", 0.6667, 0.1667, 0.4336], ["Ga", 0.8333, 0.5, 0.4336], ["Ga", 0.0, 0.8333, 0.4336], ["Ga", 1.0, 0.3333, 0.4336], ["N", 0.0, 0.5, 0.4199], ["N", 0.1667, 0.8333, 0.4199], ["N", 0.0, 0.0, 0.4199], ["N", 0.1667, 0.3333, 0.4199], ["N", 0.3333, 0.6667, 0.4199], ["N", 0.3333, 0.1667, 0.4199], ["N", 0.5, 0.5, 0.4199], ["N", 0.6667, 0.8333, 0.4199], ["N", 0.5, 0.0, 0.4199], ["N", 0.6667, 0.3333, 0.4199], ["N", 0.8333, 0.6667, 0.4199], ["N", 0.8333, 0.1667, 0.4199], ["Ga", 0.0, 0.5, 0.3781], ["Ga", 0.1667, 0.8333, 0.3781], ["Ga", 0.0, 0.0, 0.3781], ["Ga", 0.1667, 0.3333, 0.3781], ["Ga", 0.3333, 0.6667, 0.3781], ["Ga", 0.3333, 0.1667, 0.3781], ["Ga", 0.5, 0.5, 0.3781], ["Ga", 0.6667, 0.8333, 0.3781], ["Ga", 0.5, 0.0, 0.3781], ["Ga", 0.6667, 0.3333, 0.3781], ["Ga", 0.8333, 0.6667, 0.3781], ["Ga", 0.8333, 0.1667, 0.3781], ["N", 0.1667, 0.6667, 0.3644], ["N", 0.3333, 1.0, 0.3644], ["N", 0.1667, 0.1667, 0.3644], ["N", 0.3333, 0.5, 0.3644], ["N", 0.5, 0.8333, 0.3644], ["N", 0.5, 0.3333, 0.3644], ["N", 0.6667, 0.6667, 0.3644], ["N", 0.8333, 1.0, 0.3644], ["N", 0.6667, 0.1667, 0.3644], ["N", 0.8333, 0.5, 0.3644], ["N", 0.0, 0.8333, 0.3644], ["N", 1.0, 0.3333, 0.3644], ["H", 0.3333, 1.0, 0.3425], ["H", 0.1667, 0.1667, 0.3425], ["H", 0.3333, 0.5, 0.3425], ["H", 0.5, 0.8333, 0.3425], ["H", 0.6667, 0.6667, 0.3425], ["H", 0.6667, 0.1667, 0.3425], ["H", 0.8333, 0.5, 0.3425], ["H", 0.0, 0.8333, 0.3425], ["H", 1.0, 0.3333, 0.3425], ["Ga", 0.0063, 0.5022, 0.0006], ["Ga", 0.1712, 0.8325, 0.0], ["Ga", 0.0139, 0.0086, 0.9996], ["Ga", 0.1741, 0.3375, 0.0017], ["Ga", 0.3364, 0.6661, 0.0007], ["Ga", 0.3438, 0.1693, 0.9983], ["Ga", 0.5118, 0.5039, 0.0024], ["Ga", 0.675, 0.8421, 1.0], ["Ga", 0.5075, 0.0072, 0.9994], ["Ga", 0.6781, 0.3397, 0.9966], ["Ga", 0.8439, 0.6769, 0.9973], ["Ga", 0.842, 0.1731, 0.0032], ["N", 0.1711, 0.6679, 0.0145], ["N", 0.3373, 0.9992, 0.0134], ["N", 0.1772, 0.1718, 0.0135], ["N", 0.3432, 0.5048, 0.0143], ["N", 0.5055, 0.8366, 0.0127], ["N", 0.5101, 0.3346, 0.0139], ["N", 0.6777, 0.6769, 0.0133], ["N", 0.8443, 0.0049, 0.0139], ["N", 0.6722, 0.1724, 0.0141], ["N", 0.8403, 0.5078, 0.0123], ["N", 0.0085, 0.839, 0.0131], ["N", 0.0087, 0.338, 0.0152], ["Ga", 0.1668, 0.6669, 0.0558], ["Ga", 0.3337, 0.9999, 0.0551], ["Ga", 0.1683, 0.167, 0.0554], ["Ga", 0.3347, 0.5009, 0.0559], ["Ga", 0.5007, 0.8341, 0.0552], ["Ga", 0.5015, 0.3323, 0.0552], ["Ga", 0.669, 0.6685, 0.0553], ["Ga", 0.8351, 0.0003, 0.0557], ["Ga", 0.6663, 0.1681, 0.0555], ["Ga", 0.8332, 0.5006, 0.0546], ["Ga", 0.0007, 0.8335, 0.0551], ["Ga", 0.0013, 0.3344, 0.0564], ["N", 0.0, 0.5, 0.0693], ["N", 0.1667, 0.8333, 0.0693], ["N", 0.0, 0.0, 0.0693], ["N", 0.1667, 0.3333, 0.0693], ["N", 0.3333, 0.6667, 0.0693], ["N", 0.3333, 0.1667, 0.0693], ["N", 0.5, 0.5, 0.0693], ["N", 0.6667, 0.8333, 0.0693], ["N", 0.5, 0.0, 0.0693], ["N", 0.6667, 0.3333, 0.0693], ["N", 0.8333, 0.6667, 0.0693], ["N", 0.8333, 0.1667, 0.0693], ["Ga", 0.0, 0.5, 0.1111], ["Ga", 0.1667, 0.8333, 0.1111], ["Ga", 0.0, 0.0, 0.1111], ["Ga", 0.1667, 0.3333, 0.1111], ["Ga", 0.3333, 0.6667, 0.1111], ["Ga", 0.3333, 0.1667, 0.1111], ["Ga", 0.5, 0.5, 0.1111], ["Ga", 0.6667, 0.8333, 0.1111], ["Ga", 0.5, 0.0, 0.1111], ["Ga", 0.6667, 0.3333, 0.1111], ["Ga", 0.8333, 0.6667, 0.1111], ["Ga", 0.8333, 0.1667, 0.1111], ["N", 0.1667, 0.6667, 0.1248], ["N", 0.3333, 1.0, 0.1248], ["N", 0.1667, 0.1667, 0.1248], ["N", 0.3333, 0.5, 0.1248], ["N", 0.5, 0.8333, 0.1248], ["N", 0.5, 0.3333, 0.1248], ["N", 0.6667, 0.6667, 0.1248], ["N", 0.8333, 1.0, 0.1248], ["N", 0.6667, 0.1667, 0.1248], ["N", 0.8333, 0.5, 0.1248], ["N", 0.0, 0.8333, 0.1248], ["N", 1.0, 0.3333, 0.1248], ["Ga", 0.1667, 0.6667, 0.1667], ["Ga", 0.3333, 1.0, 0.1667], ["Ga", 0.1667, 0.1667, 0.1667], ["Ga", 0.3333, 0.5, 0.1667], ["Ga", 0.5, 0.8333, 0.1667], ["Ga", 0.5, 0.3333, 0.1667], ["Ga", 0.6667, 0.6667, 0.1667], ["Ga", 0.8333, 1.0, 0.1667], ["Ga", 0.6667, 0.1667, 0.1667], ["Ga", 0.8333, 0.5, 0.1667], ["Ga", 0.0, 0.8333, 0.1667], ["Ga", 1.0, 0.3333, 0.1667], ["N", 0.0, 0.5, 0.1804], ["N", 0.1667, 0.8333, 0.1804], ["N", 0.0, 0.0, 0.1804], ["N", 0.1667, 0.3333, 0.1804], ["N", 0.3333, 0.6667, 0.1804], ["N", 0.3333, 0.1667, 0.1804], ["N", 0.5, 0.5, 0.1804], ["N", 0.6667, 0.8333, 0.1804], ["N", 0.5, 0.0, 0.1804], ["N", 0.6667, 0.3333, 0.1804], ["N", 0.8333, 0.6667, 0.1804], ["N", 0.8333, 0.1667, 0.1804], ["Ga", 0.0, 0.5, 0.2223], ["Ga", 0.1667, 0.8333, 0.2223], ["Ga", 0.0, 0.0, 0.2223], ["Ga", 0.1667, 0.3333, 0.2223], ["Ga", 0.3333, 0.6667, 0.2223], ["Ga", 0.3333, 0.1667, 0.2223], ["Ga", 0.5, 0.5, 0.2223], ["Ga", 0.6667, 0.8333, 0.2223], ["Ga", 0.5, 0.0, 0.2223], ["Ga", 0.6667, 0.3333, 0.2223], ["Ga", 0.8333, 0.6667, 0.2223], ["Ga", 0.8333, 0.1667, 0.2223], ["N", 0.1667, 0.6667, 0.236], ["N", 0.3333, 1.0, 0.236], ["N", 0.1667, 0.1667, 0.236], ["N", 0.3333, 0.5, 0.236], ["N", 0.5, 0.8333, 0.236], ["N", 0.5, 0.3333, 0.236], ["N", 0.6667, 0.6667, 0.236], ["N", 0.8333, 1.0, 0.236], ["N", 0.6667, 0.1667, 0.236], ["N", 0.8333, 0.5, 0.236], ["N", 0.0, 0.8333, 0.236], ["N", 1.0, 0.3333, 0.236], ["H", 0.3333, 1.0, 0.2578], ["H", 0.1667, 0.1667, 0.2578], ["H", 0.3333, 0.5, 0.2578], ["H", 0.5, 0.8333, 0.2578], ["H", 0.6667, 0.6667, 0.2578], ["H", 0.6667, 0.1667, 0.2578], ["H", 0.8333, 0.5, 0.2578], ["H", 0.0, 0.8333, 0.2578], ["H", 1.0, 0.3333, 0.2578], ["N", 0.4777, 0.463, 0.7313], ["Al", 0.5058, 0.3369, 0.659], ["O", 0.7459, 0.3823, 0.8121], ["Al", 0.6894, 0.0368, 0.9456], ["O", 0.3938, 0.5958, 0.6771], ["N", 0.6113, 0.5135, 0.9078], ["Al", 0.8415, 0.0518, 0.8915], ["Al", 0.2177, 0.2381, 0.6637], ["O", 0.3707, 0.3415, 0.685], ["O", 0.1309, 0.6263, 0.68], ["O", 0.5169, 0.1838, 0.9041], ["O", 0.7794, 0.3919, 0.8805], ["N", 0.0522, 0.8939, 0.7497], ["Sc", 0.2728, 0.9043, 0.883], ["N", 0.951, 0.9355, 0.8196], ["N", 0.4725, 0.9926, 0.637], ["N", 0.7917, 0.1424, 0.6426], ["O", 0.2146, 0.6184, 0.8159], ["O", 0.3119, 0.584, 0.736], ["Al", 0.8003, 0.447, 0.6613], ["Sc", 0.9959, 0.4919, 0.8803], ["Sc", 0.3599, 0.3696, 0.9407], ["O", 0.1351, 0.2739, 0.758], ["N", 0.7585, 0.1427, 0.9117], ["Al", 0.9485, 0.3038, 0.6573], ["O", 0.94, 0.3356, 0.7464], ["O", 0.6143, 0.7701, 0.825], ["O", 0.9782, 0.5664, 0.8376], ["O", 0.1386, 0.8577, 0.8478], ["N", 0.1359, 0.3394, 0.6452], ["Al", 0.8684, 0.3258, 0.9411], ["O", 0.995, 0.8004, 0.6909], ["Al", 0.7924, 0.9813, 0.6534], ["Al", 0.4854, 0.0612, 0.8344], ["N", 0.0068, 0.1086, 0.8717], ["N", 0.4626, 0.1247, 0.6834], ["Al", 0.151, 0.7039, 0.8374], ["O", 0.3086, 0.6639, 0.9608], ["O", 0.6638, 0.1624, 0.8477], ["N", 0.262, 0.2131, 0.9098], ["O", 0.9196, 0.0321, 0.7643], ["O", 0.9335, 0.6167, 0.9066], ["N", 0.6478, 0.3168, 0.6398], ["Al", 0.0057, 0.1213, 0.8319], ["O", 0.0242, 0.0006, 0.9587], ["O", 0.5191, 0.1218, 0.7986], ["Sc", 0.5661, 0.0068, 0.7666], ["Al", 0.4652, 0.7092, 0.7531], ["Al", 0.1716, 0.4867, 0.9427], ["Sc", 0.339, 0.3727, 0.7668], ["Al", 0.186, 0.0637, 0.9348], ["N", 0.8377, 0.9776, 0.6911], ["Sc", 0.9702, 0.8921, 0.8771], ["O", 0.8859, 0.6313, 0.6447], ["N", 0.3262, 0.1862, 0.6403], ["Al", 0.1459, 0.9823, 0.8213], ["O", 0.2863, 0.4347, 0.81], ["Al", 0.6766, 0.2092, 0.8857], ["O", 0.4699, 0.6829, 0.8727], ["Al", 0.2184, 0.5368, 0.6639], ["Al", 0.661, 0.5735, 0.7664], ["O", 0.3639, 0.8219, 0.9112], ["Sc", 0.1002, 0.5089, 0.7238], ["Al", 0.2457, 0.9785, 0.7583], ["N", 0.6235, 0.8193, 0.6408], ["N", 0.6939, 0.3467, 0.954], ["Al", 0.0536, 0.7204, 0.6645], ["Sc", 0.4747, 0.2729, 0.7183], ["N", 0.3097, 0.5073, 0.9125], ["Al", 0.469, 0.8385, 0.6523], ["Sc", 0.1678, 0.3071, 0.8867], ["O", 0.1764, 0.8668, 0.6432], ["O", 0.1956, 0.361, 0.9625], ["O", 0.3007, 0.162, 0.7469], ["O", 0.945, 0.969, 0.6408], ["Al", 0.6216, 0.1492, 0.6536], ["O", 0.7701, 0.6675, 0.7361], ["Al", 0.3469, 0.4776, 0.707], ["Al", 0.8309, 0.5679, 0.8232], ["Sc", 0.4196, 0.6598, 0.809], ["N", 0.8482, 0.6986, 0.9553], ["O", 0.3782, 0.0971, 0.858], ["Al", 0.5171, 0.18, 0.9435], ["Al", 0.3978, 0.2317, 0.884], ["O", 0.6467, 0.3945, 0.7585], ["Al", 0.6835, 0.5185, 0.9437], ["O", 0.0132, 0.4773, 0.9616], ["O", 0.4392, 0.8891, 0.8452], ["Al", 0.9263, 0.882, 0.7789], ["N", 0.6628, 0.4283, 0.6915], ["Al", 0.344, 0.3278, 0.8277], ["O", 0.7521, 0.1385, 0.7843], ["Al", 0.0204, 0.7461, 0.9337], ["Al", 0.4843, 0.0154, 0.7097], ["Al", 0.942, 0.2078, 0.7717], ["O", 0.4416, 0.8023, 0.7814], ["O", 0.1945, 0.6831, 0.8741], ["O", 0.1894, 0.162, 0.825], ["N", 0.9738, 0.2608, 0.8131], ["Al", 0.8508, 0.8679, 0.9455], ["O", 0.1154, 0.4213, 0.8601], ["Sc", 0.7895, 0.3591, 0.7267], ["Al", 0.5531, 0.6468, 0.6587], ["O", 0.7256, 0.96, 0.8654], ["Al", 0.5692, 0.8435, 0.8538], ["O", 0.1265, 0.1012, 0.6896], ["O", 0.6425, 0.6979, 0.6914], ["O", 0.5364, 0.4989, 0.9638], ["O", 0.8628, 0.349, 0.6858], ["Al", 0.3264, 0.6631, 0.8932], ["N", 0.8008, 0.6656, 0.855], ["O", 0.1742, 0.8106, 0.959], ["O", 0.1644, 0.4123, 0.697], ["N", 0.3517, 0.1679, 0.958], ["O", 0.9602, 0.5782, 0.7291], ["O", 0.5289, 0.9012, 0.6889], ["O", 0.7114, 0.8916, 0.9596], ["Al", 0.3385, 0.0328, 0.6529], ["O", 0.3682, 0.9463, 0.7396], ["O", 0.2364, 0.9529, 0.7953], ["O", 0.024, 0.3939, 0.9157], ["N", 0.3934, 0.3768, 0.8641], ["N", 0.5106, 0.0061, 0.9575], ["Al", 0.7878, 0.2381, 0.8166], ["O", 0.5321, 0.5004, 0.6397], ["O", 0.6057, 0.8597, 0.7391], ["O", 0.8318, 0.1797, 0.9642], ["Al", 0.4764, 0.5318, 0.8878], ["Al", 0.9539, 0.7338, 0.7279], ["O", 0.6191, 0.1504, 0.7316], ["O", 0.5123, 0.6054, 0.7761], ["Al", 0.5885, 0.302, 0.7911], ["Al", 0.7659, 0.5496, 0.8861], ["O", 0.318, 0.6835, 0.6377], ["Al", 0.773, 0.7659, 0.8264], ["Sc", 0.0854, 0.0997, 0.7347], ["O", 0.4588, 0.3421, 0.8001], ["Al", 0.3456, 0.8331, 0.9479], ["Al", 0.1293, 0.4326, 0.8227], ["O", 0.953, 0.446, 0.6382], ["N", 0.1212, 0.9065, 0.9099], ["Al", 0.9759, 0.9465, 0.6787], ["Al", 0.6452, 0.5626, 0.71], ["O", 0.8513, 0.9087, 0.9097], ["Al", 0.6669, 0.8657, 0.7047], ["N", 0.7969, 0.6758, 0.7944]]}, "definitions": "The barrier for holes is the channel's valence edge less the insulator's, and that for electrons is the insulator's conduction edge less the channel's. By our own rule, the glass's valence edge passes over one filled level for every 20 anions, which in oxides usually puts it 0.2 to 0.7 eV under the highest, and with nitrogen can put it further. Its conduction edge passes over up to as many empty levels that are spread over fewer than ten atoms.", "run_times": ["r²SCAN and HSE06 on the channel's crystal (4 atoms): 11 s on 16 vCPUs (Intel Xeon).", "melt, quench and vibrations of the glass with PET-MAD, 6 runs (127 atoms): 2,726 to 3,466 s each on 4 vCPUs (AMD EPYC).", "r²SCAN relaxation of the glass in the DFT code, 6 runs (127 atoms): 170 to 368 s each on 16 vCPUs (Intel Xeon).", "levels of the glass in the DFT code, once with HSE06 and twice with dielectric-dependent PBE0, 6 runs (127 atoms): 301 to 495 s each on 16 vCPUs (Intel Xeon).", "melt and quench of the insulator on the channel with PET-MAD, 10 runs (314 atoms): 1,390 to 2,161 s each on 16 vCPUs (AMD EPYC).", "r²SCAN relaxation of the stack in the DFT code, 10 runs (404 atoms): 426 to 884 s each on 16 vCPUs (Intel Xeon)."]}